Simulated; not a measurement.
{"fragment": "CCHCHC", "formula": "C4H2", "face": "hexagonal MoSi₂(10-11)", "about": "Part of a network of reactions for the thermal atomic layer deposition of MoSi2 on itself. The slab was cut from the crystal at rev-vdW-DF2's lattice (a = 4.612, c = 6.600 Å), and is 6.8 Å thick, with its lowest 45% of atoms held and Si outermost. In rev-vdW-DF2 it had the lowest surface energy, by only 0.7%, of 24 endings of 6 low-index faces that aren't polar, each in its smallest cell, at chemical potentials midway between those of the film's equilibria with its two neighbouring solids. In rev-vdW-DF2's tests of this slab with Cl, CO and an adatom, a finer k-mesh than the energies' moved an energy of adsorption by up to 0.02 eV (1.5%), a wider cell (where the site was the same) by 0.02 eV (1.3%), and more held layers by 0.03 eV (2.0%), where the percentages are of those energies' mean size. The solid MoSi2 of a cycle's reactions is the usual form, against which this one's static energy is +0.028 eV an atom in rev-vdW-DF2. The film is taken to be this form of the crystal, though it may grow in another, or be amorphous.", "method": "Plane-wave PAW DFT. rev-vdW-DF2 made the structures and vibrations, from starts that learned potentials proposed, and r²SCAN+rVV10, optB88-vdW and RPBE are single points on those structures. optB88-vdW is close kin to rev-vdW-DF2, so their agreement shows little, and RPBE has no dispersion, so it binds large fragments too weakly. A star marks what is adsorbed. Each fragment is alone in its cell on a clean face, where a film that grows is crowded and rough. Energies are electronic, with no zero-point energy unless they say so. The slab is Mo18Si42, with its lowest 27 atoms held, in a cell of 1.07 nm² by 22.5 Å, with a dipole correction. Its k-mesh is 2×2 shifted for structures and 3×3 for energies, which are extrapolated from a Gaussian smearing of 0.2 eV. Each energy had a search for lower electronic states. rev-vdW-DF2's also tested for a magnet, and the other methods have spin only where it found one. Free molecules and solids were relaxed in rev-vdW-DF2 too, in cells and meshes of their own, and each method has one cutoff for them and the slab. Atoms count as bonded within 1.22 times the sum of their covalent radii plus 0.1 Å, and hollows of different stacking aren't told apart. Wavenumbers are with the slab held still, so by the reduced mass the stretch of a bond to one of its atoms is too low, by up to about half where that atom is much the lighter.", "search": "The learned potential PET-MAD relaxed 112 starts, which were made by docking it at random sites. It then tried 64 changes to the lowest. Another learned potential relaxed 144 more starts. DFT relaxed 5 of the proposed structures.", "known_errors": ["Against 9 binding energies of H, O and small molecules on Ru, Rh and Ir, derived from measurements, the mean absolute error was 0.33 eV (29% of the mean size) in rev-vdW-DF2, 0.49 (43%) in r²SCAN+rVV10, 0.33 (29%) in optB88-vdW and 0.29 (25%) in RPBE. In rev-vdW-DF2, all of them were too strong. RPBE's error is mostly that of NH₃ and two alkanes, which it binds too weakly or not at all. In rev-vdW-DF2, 7 differences between them of over 0.2 eV (0.61 on average) were 25% off, and 100% had the right sign. So rev-vdW-DF2 missed our pass mark (0.2 eV and 25%, with differences under 50% off and 85% right in sign). Trends between faces are barely tested. No measured case had a halogen, a precursor or a large ligand, or was on Mo or a compound.", "A random 75 early fragments were searched again, about three times as hard and from another seed. In rev-vdW-DF2 that found a state over 0.1 eV lower (3% of a mean formation energy) in 6 of them, by at most 0.8 eV. The larger ones among them had had about 50 to 65 starts on PET-MAD, where later ones have 112."], "first_starts_that_became_something_else_on_PET-MAD": {"CHCCHC*": 6, "[C]1[C]2[CH][CH]12*": 1, "cyclo[CCCHCH]*": 1, "cyclo[CCH(C)CH]*": 1, "others": 1}, "formation_energy_eV": {"reaction": "4 CH4(g) → CCHCHC* + 7 H2(g)", "rev-vdW-DF2": 4.86, "r²SCAN+rVV10": 5.45, "optB88-vdW": 4.83, "RPBE": 6.31, "range": "1.48 eV, 28% of their mean size (0.62 eV without RPBE)", "signs": "agree"}, "in_rev-vdW-DF2": {"bonded": "C to 1 Mo and 2 Si (×2); C to 1 Mo", "bonds_to_the_slab_Å": {"C1–Si(s)": [1.83, 1.88], "C1–Mo(s)": [2.3], "C4–Mo(s)": [2.4], "C6–Si(s)": [1.86, 1.87], "C6–Mo(s)": [2.25]}, "own_bonds_Å": {"C1–C2": 1.42, "C2–H3": 1.09, "C2–C4": 1.46, "C4–H5": 1.09, "C4–C6": 1.43}, "bader_charge_e": -3.25, "bader_charges_e": {"C1": -1.57, "C2": -0.08, "H3": 0.05, "C4": -0.12, "H5": 0.05, "C6": -1.57}, "work_function_eV": {"clean": 5.07, "with_it": 4.58}, "d_band_centre_of_the_bonded_atoms_when_clean_eV": -0.19, "largest_move_of_a_slab_atom_Å": 0.65, "wavenumbers_cm-1": "232 287 353 398 444 524 543 753 804 834 886 987 1144 1183 1282 1354 3038 3071", "poses_and_their_eV_above_it_on_the_structures_mesh": [["C to 1 Mo and 2 Si (×2); C to 1 Mo", 0.0], ["C to 1 Mo and 2 Si; C to 1 Mo; C to 2 Si", 0.15], ["C to 2 Mo and 1 Si; C to 1 Mo and 3 Si", 0.2], ["C to 1 Mo and 2 Si; C to 1 Mo and 3 Si", 0.32], ["C to 1 Mo and 1 Si; C to 1 Mo and 2 Si", 0.59]], "structure_Å": "C1 0.00 0.00 0.30; C2 -1.27 0.09 0.93; H3 -1.70 -0.75 1.49; C4 -1.86 1.42 1.10; H5 -2.65 1.55 1.84; C6 -1.09 2.50 0.57; Mo(s) -0.96 -0.89 -1.59; Si(s) 0.40 1.75 -0.26; Si(s) 1.13 -1.43 0.09; Mo(s) -2.38 1.94 -1.18; Si(s) -1.19 4.32 0.17"}, "run_times": ["a search for a fragment's poses with the learned potential PET-MAD (66 atoms): 859 s on 16 vCPUs (Intel Xeon).", "relaxations with a learned potential, and not DFT (66 atoms): 24 s on one shared H100.", "rev-vdW-DF2 relaxation of a slab, 6 runs (60 to 66 atoms): 35 to 197 s each on 16 vCPUs (AMD EPYC, Intel Xeon).", "rev-vdW-DF2 single point on a slab, with a search for lower electronic states, 3 runs (60 to 66 atoms): 17 to 202 s each on 16 vCPUs (AMD EPYC, Intel Xeon).", "r²SCAN+rVV10 single point on a slab, with a search for lower electronic states, 2 runs (60 to 66 atoms): 61 to 82 s each on 16 vCPUs (AMD EPYC, Intel Xeon).", "optB88-vdW single point on a slab, with a search for lower electronic states, 2 runs (60 to 66 atoms): 55 to 101 s each on 16 vCPUs (Intel Xeon).", "RPBE single point on a slab, with a search for lower electronic states, 2 runs (60 to 66 atoms): 34 to 51 s each on 16 vCPUs (Intel Xeon).", "rev-vdW-DF2 force constants of an adsorbate by finite differences in the DFT code (66 atoms): 535 s on 16 vCPUs (AMD EPYC)."]}